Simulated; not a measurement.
{"formula": "C20H28CuNa2O26", "space_group": "C2/m", "property": "band gap and magnetic moments under pressure", "method": {"name": "r²SCAN+rVV10, from cells of slightly less and more volume with the shape and atoms relaxed, at 0 K", "program": "dft", "known_error": "In our tests of r²SCAN on nine mostly stiff crystals without moments, the gap's dE/d ln V was on average 1.0 eV from the measured one and its dE/dP 7 meV per GPa, though a soft crystal's error per GPa can be many times that, and those tests say nothing of a magnet's slopes."}, "notes": ["The remaining notes are on the crystal's structure and ground state.", "r²SCAN binds monovalent Cu in oxides too weakly against divalent Cu and the metal, by about 0.1 eV for each Cu atom in our test against measurement. So it makes Cu₂O unstable against CuO and Cu, though the real one is stable.", "Without a U, the gap in r²SCAN+rVV10 of a compound with moments on an open d shell can be several times too narrow.", "r²SCAN+rVV10 can choose the wrong magnetic order, or give one to a crystal that really has none."], "caution": "Some of these results are doubtful; see the notes after them.", "structure": {"cell": {"a": 7, "b": 20.275, "c": 10.28, "beta": 103.08}, "sites": [["Na", "4i", 0.3178, 0, 0.3288], ["Cu", "2a", 0, 0, 0], ["H", "4h", 0, 0.1271, 0.5], ["H", "4h", 0, 0.3671, 0.5], ["H", "8j", 0.0741, 0.3757, 0.0683], ["H", "8j", 0.0811, 0.1262, 0.0664], ["H", "8j", 0.0945, 0.0386, 0.7604], ["H", "8j", 0.1452, 0.4611, 0.949], ["H", "8j", 0.1915, 0.2481, 0.1625], ["H", "8j", 0.2214, 0.4618, 0.3985], ["C", "4h", 0, 0.1804, 0.5], ["C", "4h", 0, 0.3139, 0.5], ["C", "8j", 0.1052, 0.718, 0.6137], ["C", "8j", 0.1067, 0.2123, 0.6132], ["C", "8j", 0.2058, 0.3294, 0.7214], ["C", "8j", 0.2134, 0.1657, 0.7208], ["O", "4g", 0, 0.0974, 0], ["O", "4g", 0, 0.4057, 0], ["O", "4i", 0.0218, 0, 0.7789], ["O", "4i", 0.2861, 0, 0.0778], ["O", "4i", 0.3312, 0, 0.5643], ["O", "8j", 0.1935, 0.1937, 0.1655], ["O", "8j", 0.1901, 0.3111, 0.1682], ["O", "8j", 0.1929, 0.3888, 0.7013], ["O", "8j", 0.2046, 0.1056, 0.6972]], "relaxed_in": "r²SCAN+rVV10", "starting_structure": "a measured one from the Crystallography Open Database"}, "values": {"gap_slope_with_pressure_meV_per_GPa": null, "gap_slope_with_log_volume_eV": null, "least_direct_gap_slope_with_log_volume_eV": null, "log_moment_slope_with_log_volume": null, "hydrostatic_bulk_modulus_GPa": null}, "ground_state": {"method": "r²SCAN+rVV10", "program": "dft", "energy_above_hull_meV_per_atom": 95, "band_gap_eV": 1.33, "magnetic_order": "ferromagnetic", "kind_of_order_is_decided_in_this_method": false}, "notes_on_the_results": {"notes": ["Under pressure the structure rearranges, with atoms moving by up to 0.12 Å, so the numbers that follow may be far off, and don't count as results. With 2% less and more volume (steps of 0.02 in ln V), and the shape and atoms relaxed, in the same magnetic order, the pressure changes by +0.37 and −0.36 GPa, which is a bulk modulus of 18.4 GPa. Each 1% of volume changes a by 0.69%, b by 0.02% and c by 0.40%, and the angles too. The r²SCAN+rVV10 gap changes by −43 meV when squeezed and by +31 meV when stretched. Those make no single slope. The squeezed side alone gives a dE/d ln V of 2.15 eV and the stretched side 1.53, and neither counts as a result. The least direct gap changes by −43 meV when squeezed and by +31 meV when stretched. Those make no single slope. The squeezed side alone gives a dE/d ln V of 2.13 eV and the stretched side 1.54, and neither counts as a result. The moments are too weak for a slope, at 0.014 μB per atom. From the squeezed cell to the stretched one, the integral of the spin density's size is 0.014, 0.014 and 0.014 μB per atom.", "Its elastic constants didn't settle whether the structure is mechanically stable, and these results are for it with its symmetry kept.", "The remaining notes are on the crystal's structure and ground state.", "Its volume ends 6% smaller than in the measured structure from which it began. The calculation leaves out thermal and zero-point expansion.", "The magnetic order is undecided, since the lowest states are too close to rank with confidence."]}, "run_times": {"this_property": ["r²SCAN+rVV10 relaxation in a fixed cell, 9 runs (77 atoms, 60 k-points, spin-polarised): from 59 s (4 steps) to 7.7 min (10 steps) on 16 vCPUs, summing to 38 min.", "r²SCAN+rVV10 single point with band energies, 3 runs (77 atoms, 60 k-points, bands at 32 k-points, spin-polarised): 54 s to 2.0 min each on 16 vCPUs, summing to 4.4 min.", "Together these used 11 vCPU-hours."]}}